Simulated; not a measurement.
{"formula": "Ca11Mn2N10", "space_group": "Cm", "property": "refractive index and optical absorption", "method": {"name": "r²SCAN by independent particles, moved to HSE06's gap, without excitons, local fields, phonons or spin–orbit coupling", "program": "dft", "known_error": "We have no test on magnets, and in our tests on 54 other crystals with direct gaps over 1.2 eV, it missed the refractive index measured below the gap by 3% on average."}, "notes": ["HSE06 can hold up moments and open a false gap in a compound that is really a metal, as many with one d electron or a mixed valence are.", "The onsets share the error of HSE06's gap. In our tests on 44 magnetic insulators of 3d metals, HSE06 missed the measured gap, mostly an edge of absorption, by 0.7 eV on average, and was usually too wide.", "Coordinates of k are in the reciprocal axes of the conventional cell.", "The remaining notes are on the crystal's structure and ground state.", "r²SCAN can choose the wrong magnetic order, or give one to a crystal that really has none."], "caution": "Some of these results are doubtful; see the notes after them.", "structure": {"cell": {"a": 6.327, "b": 10.416, "c": 12.293, "beta": 93.53}, "sites": [["Ca", "2a", 0, 0, 0], ["Ca", "2a", 0.2025, 0, 0.3627], ["Ca", "2a", 0.4202, 0, 0.6184], ["Ca", "4b", 0.017, 0.1951, 0.6103], ["Ca", "4b", 0.1007, 0.3066, 0.3794], ["Ca", "4b", 0.4097, 0.2154, 0.8655], ["Ca", "4b", 0.4544, 0.1965, 0.1186], ["Mn", "2a", 0.7884, 0, 0.2407], ["Mn", "2a", 0.8301, 0, 0.7476], ["N", "2a", 0.0878, 0, 0.7282], ["N", "2a", 0.5148, 0, 0.2555], ["N", "4b", 0.1637, 0.1965, 0.9957], ["N", "4b", 0.1873, 0.3577, 0.7296], ["N", "4b", 0.3073, 0.166, 0.494], ["N", "4b", 0.4088, 0.3575, 0.2641]], "relaxed_in": "r²SCAN", "starting_structure": "a calculated one from the Alexandria database"}, "values": {"refractive_index_at_long_wavelengths": 2.29, "electronic_permittivity": 5.26, "refractive_index_at_589_nm": 2.33, "refractive_index_at_589_nm_by_polarisation": {"at 12° from c": 2.29, "along b": 2.3, "at 15° from a": 2.41}, "birefringence_at_long_wavelengths": 0.164, "birefringence_at_589_nm": 0.117, "abbe_number": null, "onset_of_direct_absorption_at_1_per_μm_eV": 1.54, "onset_above_band_gap_eV": 0.0, "onset_of_direct_absorption_at_10_per_μm_eV": 3.35, "direct_absorption_at_589_nm_per_μm": 0.21, "efficiency_of_an_ideal_solar_cell_0.5_μm_thick_by_direct_absorption_percent": 23.8}, "ground_state": {"method": "r²SCAN", "program": "dft", "energy_above_hull_meV_per_atom": 79, "magnetic_order": "ferromagnetic", "kind_of_order_is_decided_in_this_method": false}, "notes_on_the_results": {"notes": ["Every transition is moved up by 1.14 eV, which makes the least direct gap 1.54 eV, as in HSE06. That is also its band gap.", "The transition across r²SCAN's least direct gap, at the zone-boundary point k = (0, 1, 0), is weak: its Kane energy 2|p|²/m is 0.02 eV, as a mean over polarisations. The first transition at that point whose mean Kane energy is 1 eV or more lies 3.00 eV higher.", "Some polarisation reaches 1 per μm at 1.54 eV, and at 1.75 eV all of them do, a spread of 0.22 eV. The first polarisation lies along b and the last at 34° from a, 90° apart.", "Up to 9 eV, the mean ε₂, smoothed, has peaks of 1.2 at 1.9 eV and 7.1 at 5.8 eV.", "Light of 589 nm lies above the direct gap, so the index there is the real part of a complex one, which we haven't tested and which can change fast with the wavelength. The mean index rises by 0.1874 from 656 to 486 nm, for an Abbe number of 7.1, which doesn't count, since the crystal absorbs at or near those wavelengths.", "Sunlight (AM1.5G) offers 27.8 mA/cm² above the band gap of 1.54 eV, of which a film 500 nm thick on a mirror, with no reflection at its front, absorbs 21.0. With only the radiative loss of a perfect absorber with that gap, a film's efficiency would be 23.8%. That is as uncertain as the absorption near the edge.", "The shift exceeds the gap that it corrects, so the strength of the absorption near the edge is uncertain. Where that absorption is strong, the index is uncertain too, even at long wavelengths. In a magnet one shift for all transitions is crude, and those within an ion's own shell, which colour many such crystals, are missing.", "The remaining notes are on the crystal's structure and ground state.", "The magnetic order is undecided, since the lowest states are too close to rank with confidence.", "Without a U, the gap in r²SCAN of a compound with moments on an open d shell can be several times too narrow."]}, "run_times": {"this_property": ["HSE06 single point with band energies (23 atoms, 24 k-points, bands at 2 k-points, spin-polarised): 2.5 min on 16 vCPUs (AMD EPYC).", "r²SCAN single point with independent-particle optics, 2 runs (23 atoms, 96 k-points, spin-polarised): 1.8 min (1 k-point for the optics, 93 empty bands) and 25 min (146 empty bands) on 16 vCPUs (AMD EPYC).", "Together these used 7.9 vCPU-hours."]}}